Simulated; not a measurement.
{"formula": "RhPd2", "space_group": "Immm", "property": "orbital make-up of the electronic states", "method": {"name": "r²SCAN, with Löwdin's projections of the states", "program": "our DFT code", "known_error": "In our tests on 61 crystals, our DFT code and VASP agreed within 0.05 eV on a centre and 1 point on a share nine times in ten, but another choice of orbitals often changes a share by 10 to 60% of itself, and typically moves a centre by 0.1 eV, or by 0.3 for an early metal's d and 0.7 for a metal's p."}, "notes": ["Our DFT code projects the states on free atoms' orbitals, made orthogonal by Löwdin's method, and our own script averages over energy, so counts and shares are approximate.", "A shell's centre is the mean energy of the middle 80% of its filled states, over all its element's atoms, and its marks are the means around their 10% and 90% points. Its count includes its share of the bonds, so a formally empty shell has one too.", "Energies are from the Fermi level, and states are counted down to −12 eV. A shell may have gaps between its marks, so its centre is a mean and needn't be a level. Weight in a distant band can pull a mark far out, and the centre too.", "Densities of states are of both spins, and are converged to about 5%, except beside narrow peaks and in dips. Those at the Fermi level are averaged over about 0.1 eV, so beside a steep edge they take in its tail.", "The rest of the states lies in shells that aren't named, such as most elements' outer s, or in no orbital, as between the atoms. Most metals' empty p shells aren't projected on, so their neighbours' counts and shares take in part of that weight.", "The remaining notes are on the crystal's structure and ground state.", "r²SCAN can give a metal moments that are too large, or that the real one lacks, and can choose the wrong order."], "caution": "The crystal's structure or ground state is in some doubt; see the notes after the results.", "values": {"filled_shells": {"Rh 4d": {"electrons_per_atom": 8.1, "centre_eV": -2.62, "lower_mark_eV": -5.0, "upper_mark_eV": -0.5}, "Pd 4d": {"electrons_per_atom": 9.2, "centre_eV": -2.94, "lower_mark_eV": -5.0, "upper_mark_eV": -0.8}}, "states_at_the_fermi_level_per_eV_per_atom": 0.69, "mean_states_per_eV_per_atom_in_ranges_from_the_fermi_level": {"−1.5 to 0 eV": 1.5, "−0.3 to 0 eV": 0.88, "0 to 0.3 eV": 0.82, "0 to 1.5 eV": 0.68}, "shares_at_the_fermi_level_percent": {"Rh 4d": 45, "Pd 4d": 45, "the rest": 10}, "states_at_the_fermi_level_per_eV_per_atom_of_its_element": {"Rh 4d": 0.95, "Pd 4d": 0.47}}, "structure": {"cell": {"a": 2.743, "b": 3.911, "c": 8.236}, "sites": [["Rh", "2a", 0, 0, 0], ["Pd", "4i", 0, 0, 0.335]], "relaxed_in": "r²SCAN", "starting_structure": "a calculated one from the Alexandria database"}, "ground_state": {"method": "r²SCAN", "program": "our DFT code", "energy_above_hull_meV_per_atom": 60, "magnetic_order": "ferromagnetic"}, "notes_on_the_results": {"notes": ["Within 1.5 eV of the Fermi level the density of states, per eV and atom and averaged over about 0.1 eV, is highest (1.98) at −0.60 eV. Within 1.5 eV of the Fermi level it is lowest (0.24) at the upper end of that range.", "The remaining notes are on the crystal's structure and ground state.", "The ground state leaves out spin–orbit coupling, which is strong on Rh, and can change or remove the moments, and with them the order and any gap."]}, "run_times": {"this_property": ["Our DFT code, r²SCAN single point with density of states (3 atoms, 14×14×14 k-mesh, 25×25×25 k-mesh for the density of states, spin-polarised): 62 s on 16 vCPUs (Intel Xeon)."]}}